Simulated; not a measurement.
{"formula": "NaCa2IO6", "space_group": "P2_1/c", "property": "point defect", "of": {"defect": "O vacancy", "site": ["O", "4e", 0.1769, 0.1749, 0.4543]}, "method": {"name": "HSE06 supercell at one k-point, with the atoms held where r²SCAN left them after a search in PBEsol, and corrected for its size", "program": "VASP 6.6.1, with our DFT code for the band gap and the permittivities, and pydefect 0.10.1 for the correction", "known_error": "Seven anion vacancies' levels were 0.5 eV from measured ones on average."}, "notes": ["VASP then ran HSE06 on three of the defect's structures and on the perfect cell, with the atoms held. Those are the states that were stable in r²SCAN or might become so, and the hybrid hasn't tested any other charge. The valence-band top is the perfect cell's highest level, moved by r²SCAN's step from its k-point to the true top, and the gap of 4.9 eV is HSE06's by our DFT code. These values leave out spin–orbit coupling, which hardly changes the ground state's gap.", "The remaining notes are on the crystal's structure and ground state.", "The gap in r²SCAN is typically 20 to 30% too narrow, by our tests."], "caution": "Some of these results are doubtful; see the notes after them.", "values": {"host_band_gap_eV": 4.89, "stable_charges": [2, 1, 0], "further_charges_may_be_stable": true, "transition_levels": [{"charges": "+2/+1", "above_valence_band_eV": 1.98, "below_conduction_band_eV": 2.91}, {"charges": "+1/0", "above_valence_band_eV": 2.14, "below_conduction_band_eV": 2.75}]}, "structure": {"cell": {"a": 5.517, "b": 5.797, "c": 9.566, "beta": 124.07}, "sites": [["Na", "2a", 0, 0, 0], ["Ca", "4e", 0.2246, 0.0593, 0.7436], ["I", "2d", 0.5, 0, 0.5], ["O", "4e", 0.1769, 0.1749, 0.4543], ["O", "4e", 0.2636, 0.7333, 0.4276], ["O", "4e", 0.3933, 0.0565, 0.2789]], "relaxed_in": "r²SCAN", "starting_structure": "a calculated one from the Materials Project"}, "ground_state": {"method": "r²SCAN", "program": "our DFT code", "energy_above_hull_meV_per_atom": 0, "magnetic_order": "none"}, "notes_on_the_results": {"notes": ["Charges from +2 to 0 were calculated, in a supercell of 80 atoms whose images lie 11.0 Å apart. There, at one mean-value k-point, away from Γ, VASP relaxed ten defect structures with PBEsol, and then, with r²SCAN, the best at each charge that the defect held. A relaxation stops, often at its first step in the second functional, once it is predicted to gain under 4 meV more in the first or 8 meV in the second, and that gain is counted. One that runs out of steps may have up to 50 meV left. The size correction (after Kumagai and Oba) uses a static permittivity of 8.8 to 12.4 by axis. Of three sites it is on the one that is lowest at a charge of +2, by 0.18 and 0.28 eV in PBEsol. Its other charges were started only there, and on another site its levels may differ.", "As the Fermi level rises through the gap, the defect's charge goes from +2 to +1, then 0. (+2/+1) lies 1.98 eV above the valence-band top and 2.91 eV below the conduction-band bottom. (+1/0) lies 2.14 eV above the valence-band top and 2.75 eV below the conduction-band bottom. No negative state was found to be stable in the gap.", "Counting from the valence-band top, the study from r²SCAN's energies, in the same gap, has (+2/+1) at 1.82 eV; (+1/0) at 2.14 eV.", "At a charge of +2, one O atom nearby moves 1.5 Å, to lie between two empty sites, and then has 1 I at 1.84 Å and 2 Ca at 2.46 to 2.56 Å. At a charge of +1, with one unpaired electron and 95% of the atoms' spin on one I and four O, one O atom nearby moves 2.7 Å, into the empty site (so that the vacancy is then on that atom's site), and then has 1 I at 1.91 Å, 1 Na at 2.27 Å and 2 Ca at 2.42 to 2.59 Å. At a charge of 0, its nearest I (at first 1.88 Å away) moves about 0.2 Å inwards, and its nearest Na (at first 2.27 Å away) moves about 0.05 Å outwards.", "At a charge of 0, HSE06 leaves a force of 0.9 eV/Å, net of any in the perfect cell, on an atom, so that state might gain up to some tenths of an eV by relaxing.", "No run was made at a negative charge, since the search stops where PBEsol shows no level of the defect's own for more electrons, so such a state isn't ruled out.", "At a charge of +1 the vacancy has moved from the site that is named to a neighbouring one, which may be of another kind. Only the nearest neighbours are listed, so longer bonds may be left out.", "The charge +1 is stable by only 0.08 eV, which is within this method's error, so it may not be stable at all. HSE06 often makes so wide a gap too narrow, by a few tenths of an eV or, in the widest, by over 2 eV, so levels may lie further from one edge or both than is given, and one just inside the true gap may be missed."]}, "run_times": {"this_property": ["Our DFT code, r²SCAN single point (20 atoms, 36 k-points): 14 s on 4 vCPUs (Intel Xeon).", "Our DFT code, HSE06 single point with band energies (20 atoms, 24 k-points, bands at 3 k-points): 67 s on 16 vCPUs (Intel Xeon).", "Our DFT code, r²SCAN single point with band energies (20 atoms, 72 k-points, bands at 4 k-points): 19 s on 4 vCPUs (Intel Xeon).", "Our DFT code, r²SCAN DFPT Γ-point phonons, permittivity and Born charges with their ground state (20 atoms, 36 k-points, further k-points of its own for the field's response): 41 s on 16 vCPUs (AMD EPYC).", "pydefect, finite-size charge corrections, 10 runs: 2 s each on 4 vCPUs, summing to 20 s.", "Its runs, timed or not, include those on the perfect crystal, and the semilocal search for the defect's structures."]}}